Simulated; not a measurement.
{"material": "AlN with Mg on 16.7% of the cation sites and Zr on 16.7% of the cation sites, as a (0001) film at -1% biaxial strain", "series": ["AlN with 8 Mg on cation sites and 8 X on cation sites, in a cell of 48 formula units, as a film at -1% strain: the element X changes", "AlN with n Mg on cation sites and n Zr on cation sites, in a cell of 48 formula units, as a film at -1% strain: the number n changes", "AlN with 8 Mg on cation sites and 8 Zr on cation sites, in a cell of 48 formula units, as a film: the strain changes", "AlN with 8 X on cation sites and 8 Zr on cation sites, in a cell of 48 formula units, as a film at -1% strain: the element X changes"], "method": "Plane-wave PAW DFT in our DFT code, with static nuclei, in a neutral periodic cell of 48 formula units, Al32Mg8Zr8N48. Structures were searched with the learned potential PET-MAD, which also proposed the steps, and relaxed on r²SCAN+rVV10's forces at the k-point (¼, ¼, ¼). Values in r²SCAN, PBEsol and LDA are each relaxed again in that functional, on its own lattice, and HSE06's are single points on the r²SCAN+rVV10 structures. Energies, gaps and charges are taken on four k-points that include Γ, after a search for lower electronic states, which also tries spin in the main method, and in the others if the gap is narrow. A gap is between the last filled and the first empty level there, a defect's included. The smooth cutoff is centred at 570 eV, or 510 eV in HSE06. The film is a bulk cell with no surfaces, whose plane is held at this strain from the same composition's stress-free wurtzite phase (positive is tensile). Its height is free. The cations are in one fixed quasi-random arrangement. Coordinations are Hoppe's effective ones, with their weighted bond lengths. The dopants' and vacancies' sites aren't searched again in the reversed state, so it can differ in energy. Uniform reversal is a climbing elastic band on which the columns of atoms along c are held in step. The atoms are otherwise free. A barrier is its top over the starting state. That top wasn't tested for a second unstable direction, so a lower way may lie beside it. The polarisation is half the charge that a reversal moves along c, by Berry phases. Those phases, and the images' and the reversed state's energies, are at (¼, ¼, ¼). The steepest slope is the field along c at which the band's own path would run downhill throughout. Nothing is relaxed in a field, so it only estimates the intrinsic coercive field. Real films switch by nuclei and moving walls, at lower fields. The free path holds no atoms, and its barrier depends on the cell's size. It was searched with PET-MAD, on which its way between the saddles rests. The other methods have only the saddle that is highest in the main one.", "known_errors": ["The checks against measurements give mean differences, for r²SCAN+rVV10 unless another method is named. Our marks were set beforehand. A value's is in brackets, and changes between compositions or stresses have to be within 50% of their size, with 80% going the right way.", "The polarisation, against the remanent one of AlScN, AlBN, AlYN, AlGdN, GaScN and ZnMgO films: 7% off on 15 values (mark 10%); the changes are 37% off; 6 of 6 go the right way. This met our marks.", "The steepest slope of a uniform reversal's energy against its polarisation, in stress-free cells, against alloy films' coercive fields: 4.0 times as large on 9 values (mark 50%). This missed our marks. In clamped AlScN it's 6 times. Films switch by nuclei and moving walls.", "That slope's relative changes, against those of coercive fields: the changes are 39% off; 12 of 14 go the right way. This met our marks.", "Barriers have no measured values. Other dopants weren't checked, nor the effects of vacancies.", "VASP's r²SCAN+rVV10 differs by 1% on 6 barriers (of 228 meV per formula unit on average).", "In undoped crystals, on 24 barriers (of 409 meV per formula unit on average), the differences from the RPA are 3% for r²SCAN+rVV10, 4% for r²SCAN, 8% for PBEsol, 4% for LDA and 2% for HSE06.", "The free path is searched twice, the second time harder, and the lower sound one is kept. ", "Our DFT code warns that the Berry phases' mesh is coarse, but 2×2×4 k-points changed 7 polarisations by 0.2% at most.", "Another quasi-random arrangement of the dopants changed 12 uniform barriers by 4% on average, and 19 meV per formula unit at most."], "starting_state": {"r²SCAN+rVV10": {"a_A": 3.211, "c_A": 5.089, "c_over_a": 1.585, "mean_u": 0.386, "least_and_most_buckling_of_a_column_A": [0.37, 0.69], "volume_per_cation_site_A3": 22.72, "by_element": {"Al": {"coordination": 3.9, "bond_A": 1.896, "bader_charge_e": 2.49}, "Mg": {"coordination": 3.9, "bond_A": 2.053, "bader_charge_e": 1.69}, "Zr": {"coordination": 3.9, "bond_A": 2.055, "bader_charge_e": 2.28}, "N": {"coordination": 3.8, "bond_A": 1.935, "bader_charge_e": -2.33}}, "mean_stress_in_the_plane_GPa": -3.3}, "gap_eV": {"r²SCAN+rVV10": 2.43, "HSE06": 3.23}}, "uniform_reversal": {"by the layered hexagonal structure": {"motion": "Each buckled layer flattens, and buckles the other way.", "barrier_meV_per_formula_unit": {"r²SCAN+rVV10": 322.5, "r²SCAN": 328.8, "PBEsol": 284.6, "LDA": 286.5, "HSE06": 315.5}, "polarisation_uC_per_cm2": {"r²SCAN+rVV10": 121.0, "r²SCAN": 121.1, "PBEsol": 119.8, "LDA": 121.1}, "steepest_slope_as_a_field_there_and_back_MV_per_cm": {"r²SCAN+rVV10": [27.9, 27.4], "r²SCAN": [28.3, 27.7], "PBEsol": [25.2, 24.6], "LDA": [26.1, 25.3]}, "reversed_state's_energy_meV_per_formula_unit": {"r²SCAN+rVV10": -5.9, "r²SCAN": -5.5, "PBEsol": -5.8, "LDA": -6.3}, "r²SCAN+rVV10": {"anions'_mean_travel_against_the_cations_A": 1.158, "effective_charge_of_an_anion_over_that_travel_e": -2.96, "images": {"charge_switched_uC_per_cm2": [0.0, 7.1, 19.1, 38.2, 63.2, 90.8, 119.1, 148.6, 177.2, 203.0, 222.2, 234.3, 242.0], "energy_meV_per_formula_unit": [0.0, 14.0, 58.2, 133.6, 224.2, 295.9, 322.4, 294.0, 218.9, 126.5, 52.8, 8.7, -5.9], "largest_force_left_eV_per_A": 0.06}}, "top": {"r²SCAN+rVV10": {"a_A": 3.211, "c_A": 4.6, "c_over_a": 1.433, "mean_u": 0.4986, "least_and_most_buckling_of_a_column_A": [-0.01, 0.02], "volume_per_cation_site_A3": 20.53, "by_element": {"Al": {"coordination": 3.4, "bond_A": 1.826, "bader_charge_e": 2.52}, "Mg": {"coordination": 3.7, "bond_A": 1.973, "bader_charge_e": 1.7}, "Zr": {"coordination": 4.1, "bond_A": 2.029, "bader_charge_e": 2.28}, "N": {"coordination": 3.4, "bond_A": 1.871, "bader_charge_e": -2.34}}, "mean_stress_in_the_plane_GPa": -30.9}, "gap_eV": {"r²SCAN+rVV10": 1.01, "HSE06": 1.69}}}}, "lowest_free_path_found": {"search": "PET-MAD relaxed 10 paths, towards 1 reversed state. The one that was kept, by its r²SCAN+rVV10 top, began as the route by the layered hexagonal structure, taken by single columns. It has 19 high summits in PET-MAD, of which r²SCAN+rVV10 refined 1.", "barrier_meV_per_formula_unit": {"r²SCAN+rVV10": 65.6, "r²SCAN": 62.7, "PBEsol": 65.1, "LDA": 66.8, "HSE06": 62.6}, "r²SCAN+rVV10": {"barrier_eV_per_cell": 3.15, "barrier_over_the_lowest_uniform_one": 0.2, "columns_at_the_top": {"under a fifth of the way": 8, "on their way": 1, "over four fifths of the way": 15}}, "top": {"r²SCAN+rVV10": {"a_A": 3.211, "c_A": 5.138, "c_over_a": 1.6, "mean_u": 0.5326, "least_and_most_buckling_of_a_column_A": [-0.71, 0.67], "volume_per_cation_site_A3": 22.94, "by_element": {"Al": {"coordination": 3.9, "bond_A": 1.883, "bader_charge_e": 2.5}, "Mg": {"coordination": 3.9, "bond_A": 2.052, "bader_charge_e": 1.69}, "Zr": {"coordination": 4.0, "bond_A": 2.063, "bader_charge_e": 2.3}, "N": {"coordination": 3.7, "bond_A": 1.926, "bader_charge_e": -2.33}}, "mean_stress_in_the_plane_GPa": -4.8}, "gap_eV": {"r²SCAN+rVV10": 2.27, "HSE06": 3.01}}}, "changes": {"from": "AlN with Mg on 16.7% of the cation sites and Zr on 16.7% of the cation sites, as a (0001) film at 0% biaxial strain", "the barrier to uniform reversal by the layered hexagonal structure, in meV per formula unit": {"r²SCAN+rVV10": 67.0, "r²SCAN": 65.7, "PBEsol": 65.5, "LDA": 68.0, "HSE06": 65.6, "methods_agree_on_the_sign": "yes"}, "the barrier on the lowest free path found, in meV per formula unit": {"r²SCAN+rVV10": 4.6, "r²SCAN": 4.0, "PBEsol": 5.0, "LDA": 5.5, "HSE06": 4.1, "methods_agree_on_the_sign": "yes"}, "the polarisation that reverses by the layered hexagonal structure, in μC/cm²": {"r²SCAN+rVV10": 6.1, "r²SCAN": 5.9, "PBEsol": 6.4, "LDA": 6.8, "methods_agree_on_the_sign": "yes"}}, "r²SCAN+rVV10_structure_at_the_top_by_the_layered_hexagonal_structure": {"cell_A": [[9.632, 0.0, 0.0], [0.0, 11.122, 0.0], [0.0, 0.0, 9.201]], "fractional_positions": {"Al": "0.9954 0.0164 0.9741; 0.1639 0.2464 0.9770; 0.9987 0.1634 0.2315; 0.9873 0.0049 0.4689; 0.1600 0.2455 0.4681; 0.9989 0.1678 0.7126; 0.1600 0.4109 0.7150; 0.9992 0.6765 0.2216; 0.1670 0.9343 0.2249; 0.9925 0.5003 0.4735; 0.9941 0.6684 0.7203; 0.1635 0.9327 0.7180; 0.3322 0.1673 0.2362; 0.5005 0.4020 0.2261; 0.5072 0.2424 0.4879; 0.3369 0.4955 0.9607; 0.5057 0.7456 0.9404; 0.4985 0.9251 0.2166; 0.5121 0.7540 0.5029; 0.5012 0.9185 0.7275; 0.8314 0.2434 0.9532; 0.6641 0.1550 0.2273; 0.6703 0.9921 0.4741; 0.8276 0.2433 0.4905; 0.6695 0.1553 0.7191; 0.8353 0.4119 0.7150; 0.6644 0.5002 0.9429; 0.8355 0.9246 0.1966; 0.6717 0.5018 0.5012; 0.8290 0.7577 0.4857; 0.6765 0.6695 0.7269; 0.8363 0.9218 0.7460", "Mg": "0.1641 0.4098 0.2279; 0.3377 0.0032 0.9668; 0.3431 0.0066 0.4768; 0.3268 0.1656 0.7102; 0.5045 0.4138 0.7206; 0.3340 0.6669 0.7211; 0.6624 0.9914 0.9707; 0.8293 0.7573 0.9584", "Zr": "0.0004 0.4950 0.9701; 0.1698 0.7668 0.9604; 0.1628 0.7615 0.4791; 0.5012 0.2469 0.9569; 0.3395 0.6648 0.2156; 0.3364 0.4868 0.4830; 0.8274 0.4054 0.2324; 0.6733 0.6698 0.2163", "N": "0.9977 0.0037 0.2217; 0.1605 0.2387 0.2284; 0.9924 0.1678 0.4741; 0.1457 0.4116 0.4737; 0.9968 0.0061 0.7200; 0.1530 0.2531 0.7155; 0.9970 0.1777 0.9689; 0.1799 0.4100 0.9677; 0.9976 0.5143 0.2183; 0.1591 0.7640 0.2201; 0.9857 0.6620 0.4756; 0.1550 0.9344 0.4659; 0.9964 0.5013 0.7249; 0.1546 0.7611 0.7180; 0.9991 0.6702 0.9655; 0.1546 0.9376 0.9752; 0.3355 0.0032 0.2259; 0.5049 0.2420 0.2220; 0.3343 0.1863 0.4624; 0.5227 0.4065 0.4725; 0.3340 0.9902 0.7167; 0.5117 0.2405 0.7219; 0.3222 0.1718 0.9826; 0.5024 0.4281 0.9706; 0.3431 0.4869 0.2270; 0.5041 0.7639 0.2222; 0.3482 0.6710 0.4659; 0.5110 0.9100 0.4740; 0.3223 0.4931 0.7119; 0.5133 0.7490 0.7199; 0.3445 0.6586 0.9740; 0.4952 0.9005 0.9683; 0.6675 0.9944 0.2263; 0.8294 0.2308 0.2264; 0.6685 0.1585 0.4734; 0.8322 0.4126 0.4757; 0.6700 0.9941 0.7167; 0.8305 0.2485 0.7155; 0.6793 0.1608 0.9707; 0.8169 0.4062 0.9696; 0.6527 0.4914 0.2230; 0.8468 0.7634 0.2268; 0.6709 0.6641 0.4722; 0.8353 0.9162 0.4715; 0.6812 0.5057 0.7196; 0.8354 0.7550 0.7168; 0.6638 0.6596 0.9694; 0.8456 0.9252 0.9694"}}, "run_times": ["one route's r²SCAN+rVV10 relaxations and elastic bands in our DFT code, with starts and steps from PET-MAD (96 atoms): 599 s on 8 vCPUs (AMD EPYC 9755).", "a search for paths with PET-MAD, and its r²SCAN+rVV10 saddles in our DFT code, 2 runs (96 atoms): 2,774 to 6,464 s each on 16 vCPUs (AMD EPYC 9755, Intel Xeon 6975P-C).", "r²SCAN+rVV10 single points in our DFT code, with a search for lower electronic states and Bader charges (96 atoms): 494 s on 8 vCPUs (AMD EPYC 9755).", "the phases, bands and saddle relaxed again in r²SCAN, in our DFT code, with steps from PET-MAD (96 atoms): 415 s on 8 vCPUs (AMD EPYC 9755).", "r²SCAN single points in our DFT code, with a search for lower electronic states (96 atoms): 260 s on 8 vCPUs (AMD EPYC 9755).", "the phases, bands and saddle relaxed again in PBEsol, in our DFT code, with steps from PET-MAD (96 atoms): 343 s on 8 vCPUs (AMD EPYC 9755).", "PBEsol single points in our DFT code, with a search for lower electronic states (96 atoms): 183 s on 8 vCPUs (AMD EPYC 9755).", "the phases, bands and saddle relaxed again in LDA, in our DFT code, with steps from PET-MAD (96 atoms): 462 s on 8 vCPUs (AMD EPYC 9755).", "LDA single points in our DFT code, with a search for lower electronic states (96 atoms): 233 s on 8 vCPUs (AMD EPYC 9755).", "HSE06 single points in our DFT code, with a search for lower electronic states (96 atoms): 54 s on one H100.", "r²SCAN+rVV10 single points in our DFT code, with a search for lower electronic states and Berry phases (96 atoms): 486 s on 8 vCPUs (AMD EPYC 9755).", "r²SCAN single points in our DFT code, with a search for lower electronic states and Berry phases (96 atoms): 373 s on 8 vCPUs (AMD EPYC 9755).", "PBEsol single points in our DFT code, with a search for lower electronic states and Berry phases (96 atoms): 91 s on 8 vCPUs (AMD EPYC 9755).", "LDA single points in our DFT code, with a search for lower electronic states and Berry phases (96 atoms): 92 s on 8 vCPUs (AMD EPYC 9755)."]}